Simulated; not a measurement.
{"formula": "GeTa2O6", "space_group": "Cc", "property": "Seebeck coefficient against doping and temperature", "of": {"carriers": "holes"}, "method": {"name": "Boltzmann equation at a constant relaxation time, on HSE06's bands with spin–orbit coupling, as our own script fitted them to its levels and r²SCAN's", "program": "The DFT code and BoltzTraP2 26.3.1", "known_error": "In our only tests with gaps over 1 eV in r²SCAN, on three oxides and TiCoSb, whose gaps reach 2.2 eV, it fell short of all 14 measured coefficients, typically by a third. Our checks add no k-points between the lines that a note describes, so a value can occasionally be off by several times what they show, above all where many bands cross near an edge, as in a supercell."}, "notes": ["Each mass is that of one parabolic band with as many holes and the same conductivity or Seebeck coefficient.", "The values without an axis are for grains of all orientations side by side. In so low a symmetry the axes are the conductivity's principal ones, which are found anew at each doping and temperature.", "While one sign of carrier conducts, the coefficient depends on how the relaxation time changes with energy, and not on its length. The second set of values has scattering in proportion to the density of states, which in doped crystals missed measurements by more, nearly always falling short, and sometimes had the wrong sign.", "The highest power factor is sought among the dopings of 10¹⁷ to 10²¹ per cm³ that give the coefficient the carriers' own sign, and leave the Fermi level within 0.5 eV of the gap.", "Doping only moves the Fermi level in the static crystal's bands, which is crude at 10²¹ per cm³. Phonon drag and polarons are left out, and whether the crystal can be so doped or so heated isn't calculated.", "The remaining notes are on the crystal's structure and ground state.", "The gap in r²SCAN is typically 20 to 30% too narrow, by our tests."], "structure": {"cell": {"a": 16.9, "b": 4.856, "c": 5.547, "beta": 90.03}, "sites": [["Ge", "4a", 0, 0.1912, 0], ["Ta", "4a", 0.1637, 0.2474, 0.3718], ["Ta", "4a", 0.3268, 0.2544, 0.0341], ["O", "4a", 0.0618, 0.0775, 0.2991], ["O", "4a", 0.1348, 0.4578, 0.6354], ["O", "4a", 0.2103, 0.0627, 0.0495], ["O", "4a", 0.2738, 0.436, 0.3448], ["O", "4a", 0.3502, 0.044, 0.7607], ["O", "4a", 0.4235, 0.4244, 0.0804]], "relaxed_in": "r²SCAN", "starting_structure": "a guess, made by putting other elements into another crystal's structure, and relaxing or resizing it with learned potentials"}, "values": {"net_doping_per_cm3": [1e+18, 1e+19, 1e+20, 1e+21], "seebeck_coefficient_microvolt_per_K": {"300 K": [637, 439, 243, 74], "600 K": [710, 511, 314, 126], "900 K": [750, 551, 353, 160]}, "seebeck_coefficient_with_scattering_by_density_of_states_microvolt_per_K": {"300 K": [603, 405, 208, 34], "600 K": [672, 473, 276, 91], "900 K": [722, 524, 326, 142]}, "seebeck_coefficient_by_axis_microvolt_per_K": {"best conducting": {"300 K": [629, 431, 235, 69], "600 K": [704, 506, 309, 129], "900 K": [751, 553, 356, 168]}, "second": {"300 K": [647, 449, 252, 72], "600 K": [713, 514, 316, 111], "900 K": [738, 540, 340, 133]}, "third": {"300 K": [676, 478, 280, 98], "600 K": [732, 534, 335, 133], "900 K": [758, 560, 361, 159]}}, "conductivity_over_relaxation_time_1e18_per_ohm_m_s": {"300 K": [0.012, 0.12, 1.2, 9.6], "600 K": [0.0095, 0.095, 0.94, 7.8], "900 K": [0.0076, 0.076, 0.75, 6.5]}, "conductivity_over_relaxation_time_by_axis_1e18_per_ohm_m_s": {"best conducting": {"300 K": [0.026, 0.26, 2.5, 18], "600 K": [0.019, 0.19, 1.8, 15], "900 K": [0.015, 0.15, 1.5, 13]}, "second": {"300 K": [0.0072, 0.072, 0.71, 6.0], "600 K": [0.006, 0.06, 0.59, 4.7], "900 K": [0.0047, 0.047, 0.46, 3.7]}, "third": {"300 K": [0.0037, 0.037, 0.38, 4.3], "600 K": [0.0037, 0.037, 0.37, 3.5], "900 K": [0.0032, 0.032, 0.32, 2.9]}}, "fermi_level_below_the_valence_band_top_eV": {"300 K": [-0.13, -0.07, -0.01, 0.09], "600 K": [-0.32, -0.2, -0.08, 0.07], "900 K": [-0.53, -0.35, -0.17, 0.03]}, "conductivity_mass_in_electron_masses": {"300 K": [2.3, 2.3, 2.4, 2.9], "600 K": [3.0, 3.0, 3.0, 3.6], "900 K": [3.7, 3.7, 3.8, 4.4]}, "seebeck_mass_in_electron_masses": {"300 K": [3.0, 3.0, 3.0, 2.5], "600 K": [2.7, 2.7, 2.6, 2.4], "900 K": [2.4, 2.4, 2.4, 2.2]}, "highest_power_factor_over_relaxation_time_1e10_W_per_m_K2_s": {"300 K": 8.3, "600 K": 14, "900 K": 17}, "doping_at_that_power_factor_per_cm3": {"300 K": 3e+20, "600 K": 5e+20, "900 K": 7e+20}, "seebeck_coefficient_at_that_power_factor_microvolt_per_K": {"300 K": 166, "600 K": 180, "900 K": 185}, "gap_of_these_bands_eV": 3.28}, "ground_state": {"method": "r²SCAN", "program": "dft", "energy_above_hull_meV_per_atom": 18, "magnetic_order": "none"}, "notes_on_the_results": {"notes": ["The bands are r²SCAN's, corrected by a fit to HSE06's own levels at 39 k-points. Near the edges the fit misses a point that is left out of it by about 2 meV, on average.", "The bands have a gap of 3.28 eV, against a gap of 2.61 eV in r²SCAN with spin–orbit coupling.", "Within 0.3 eV of their top, the valence bands have maxima at the zone-boundary point k = (1, 0, 0) (one valley). Here k is in the reciprocal axes of the conventional cell. Valleys with a barrier of under 15 meV between them count as one. Where two bands cross, the interpolation can make the crossing look like a valley.", "The sums count the calculated bands' states within 1.2 eV of the band edges, with BoltzTraP2's limit on the Fermi function's argument (fd._FD_XMAX) set to 60. For the second set, our script finds the mean squared velocity at each energy in bins of 0.005 meV, on up to eight randomly shifted k-meshes.", "BoltzTraP2 interpolated the bands from 1,247 k-points that symmetry leaves distinct, and misses further points near the edges by about 1 meV. The crystal's lattice planes lie up to 8.5 Å apart, so each k-point near a band edge was put on a line of 16 across the zone, at right angles to those planes. As a check, the sums were repeated with lines of half as many, and with a Fourier series that is smoother from one line to the next, each time with other random shifts. That changes the given tables of Seebeck coefficients and conductivities by 1% or less, with a coefficient's size taken as at least 86 μV/K and at most 500."]}, "run_times": {"this_property": ["r²SCAN+SOC single point with band energies, 17 runs (18 atoms, 36 k-points): from 18 s (bands at 10 k-points) to 3.0 min (bands at 93 k-points) on 16 vCPUs, summing to 25 min.", "Gaussian-process model of a hybrid's correction to the bands, 3 runs: 2 s each on 4 vCPUs (AMD EPYC), summing to 6 s.", "HSE06+SOC single point with band energies, 3 runs (18 atoms, 25 k-points, light settings): from 4.4 min (bands at 9 k-points) to 5.5 min (bands at 12 k-points) on 16 vCPUs (AMD EPYC), summing to 15 min.", "BoltzTraP2, band interpolation and Boltzmann transport, 3 runs (18 atoms, 14 bands): from 31 s (627 irreducible k-points) to 43 s (1,247 irreducible k-points) on 4 vCPUs (AMD EPYC), summing to 1.8 min.", "BoltzTraP2, band interpolation and search for valleys (18 atoms, 14 bands, 231 irreducible k-points): 4 s on 4 vCPUs (AMD EPYC).", "Together these used 11 vCPU-hours."]}}